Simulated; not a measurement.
{"formula": "CoTiO3", "space_group": "R-3", "property": "the optical frequencies, with the atoms that move in each", "method": {"name": "lattice dynamics at Γ, starting from the crystal as relaxed in vdW-DF2", "program": "VASP 6.6.1", "run_in": "vdW-DF2", "as_run": ["VASP calculated the vibrations at Γ from displacements in vdW-DF2, for the relaxed crystal, in its magnetic order."], "in_general": "The harmonic frequencies at the zone centre of the primitive cell are calculated in the ground state's own method and magnetic order, for a metal or an insulator. They leave out the longitudinal shift, anharmonicity and the rest of the zone, so they can't show that a crystal is stable. Against 15 or more crystals' measurements, r²SCAN's and HSE06's highest frequency was typically 2 or 3% off, more if soft. Our DFT code gives the force constants, or VASP the forces on displaced atoms, from which our own scripts take them. The scripts impose the crystal's symmetry and the acoustic sum rule, and find the modes."}, "notes": ["VASP calculated the vibrations at Γ from displacements in vdW-DF2, for the relaxed crystal, in its magnetic order."], "structure": {"cell": {"a": 5.169, "c": 14.248}, "sites": [["Co", "6c", 0, 0, 0.1436], ["Ti", "6c", 0, 0, 0.3555], ["O", "18f", 0.016, 0.3678, 0.9208]], "relaxed_in": "vdW-DF2", "starting_structure": "a measured one from the Crystallography Open Database"}, "values": {"lowest_optical_vibration_at_Γ_in_cm⁻¹": 144, "highest_vibration_at_Γ_without_the_longitudinal_shift_in_cm⁻¹": 624}, "notes_on_the_results": {"notes": ["Optical vibrations at Γ in cm⁻¹, each with the element that has the largest share of its kinetic energy: 144 (91% Co), 181 (×2, 90% Co), 202 (×2, 40% Co), 203 (52% Co), 220 (90% Ti), 248 (×2, 92% O), 262 (×2, 68% O), 292 (×2, 51% O), 346 (63% O), 361 (99% O), 378 (×2, 92% O), 422 (×2, 64% O), 423 (67% O), 430 (100% O), 457 (×2, 87% O), 550 (×2, 88% O), 612 (94% O), 624 (98% O). In a polar crystal these are the transverse frequencies.", "Each element's frequency in cm⁻¹, if one of its atoms moved in every primitive cell, all in step, with the other atoms held, as a root mean square over sites and directions: Co 185, Ti 306 and O 406. The root mean square of all the frequencies at Γ, with the three acoustic ones as zero, is 353 cm⁻¹."]}, "run_times": {"this_calculation": ["VASP, vdW-DF2 forces in one displaced cell for Γ phonons, 10 runs (20 atoms, 196 k-points, spin-polarised): 25 to 57 min each on 16 vCPUs, summing to 5.7 h."]}}